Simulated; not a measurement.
{"formula": "Sr3Cu4Zn4", "space_group": "C2/m", "property": "optical response and colour of a metal", "method": {"name": "r²SCAN", "program": "dft", "known_error": "In our tests on 21 metals, its reflectance near 633 nm missed the measured one by 4 percentage points in the median, but by 19 to 28 in copper, TiN and AuAl₂, and in an earlier test by 38 in VN."}, "notes": ["The spectrum is that of independent particles, without local fields or spin–orbit coupling. The free electrons' damping isn't calculated, but taken as 0.1 eV. The transitions between bands are smeared by 0.1 eV, and their lifetimes, which would smooth peaks and dips, are left out.", "A reflectance is a flat surface's at normal incidence, and the colour is that of its mirror reflection in daylight. They and ε are means over polarisations. The film is free-standing and has that mean ε, and the sunlight is AM1.5G. The sphere is far smaller than the wavelength, and a value for a range is a mean over photon energy.", "r²SCAN puts the filled d bands of Cu too high, so any transitions from them begin too low, in a true metal by some tenths of an eV.", "The lowest plasmon is taken as the first energy at which ε₁ rises through zero with an ε₂ under 2, or under 5 if that zero is sharp. The strongest peak of energy loss can lie far higher. Over 8 eV ε₁ often grazes zero, so the plasmon can be many eV wide, and another zero could have counted. Its energy hasn't been tested against measurement."], "values": {"unscreened_plasma_energy_of_free_electrons_eV": 4.68, "least_unscreened_plasma_energy_over_polarisations_eV": 4.15, "polarisation_of_plasmon_and_onset": "in the direction in which the crystal conducts best", "lowest_plasmon_eV": 10.59, "interband_onset_eV": null, "reflectance_percent": {"450 nm": 64, "550 nm": 73, "633 nm": 74, "650 nm": 74}, "permittivity_at_633_nm": {"ε1": -14, "ε2": 10}, "interband_ε2": {"0.5 eV": 86, "0.75 eV": 41, "1 eV": 30, "1.25 eV": 27, "1.5 eV": 20, "2 eV": 9.5, "3 eV": 4.8, "5 eV": 2.6}, "plasmonic_quality_−ε1/ε2_at_633_nm": 1.4, "colour_CIELAB": {"L*": 88, "a*": -2, "b*": 7, "C*": 7}, "sunlight_absorbed_by_an_opaque_piece_percent": 27, "daylight_through_a_10_nm_film_percent": 40, "width_of_hyperbolic_range_eV": 0.0, "absorption_of_a_small_sphere_in_water_um2_per_um3": {"400 to 700 nm": 30, "700 to 1350 nm": 4.2}, "mean_interband_ε2_from_800_to_2500_nm": 36}, "structure": {"cell": {"a": 24.958, "b": 4.316, "c": 4.458, "beta": 99.26}, "sites": [["Sr", "2a", 0, 0, 0], ["Sr", "4i", 0.3481, 0, 0.8607], ["Cu", "4i", 0.103, 0, 0.5873], ["Cu", "4i", 0.2486, 0, 0.1919], ["Zn", "4i", 0.2059, 0, 0.6596], ["Zn", "4i", 0.4472, 0, 0.4516]], "relaxed_in": "r²SCAN", "starting_structure": "a calculated one from the Alexandria database"}, "ground_state": {"method": "r²SCAN", "program": "dft", "energy_above_hull_meV_per_atom": 50, "magnetic_order": "none"}, "notes_on_the_results": {"notes": ["The free electrons' plasma energy is 4.68 eV (5.0 along b, 4.8 at 24° from a and 4.2 at 15° from c). The plasmon is given for light polarised in the direction in which the crystal conducts best. With the transitions between bands, the lowest plasmon lies at 10.59 eV, where that polarisation's ε₁ rises through zero and ε₂, with the free electrons' part, is 0.82.", "For light polarised in the direction in which the crystal conducts best, the ε₂ of the transitions between bands is already over 1 at 0.3 eV, the lowest energy that is looked at, so no onset is given. A clear window, in which it stays under 1 just above the plasmon, is looked for only where the plasmon lies under 5 eV.", "At 633 nm, by axis, ε is −18 + 11i along b, −17 + 9.8i perpendicular to the bc plane and −7.6 + 10i along c. Depending on the polarisation, the reflectance runs from 62 to 80%, a contrast of 18 points.", "Between 0.5 and 5 eV, a small sphere of it in water absorbs with its most prominent peak at 4.92 eV, where its cross-section for each volume is 120 μm² per μm³ and ε is −2.1 + 3.4i for the polarisation that absorbs most. The sphere's plasmon needs ε₁ near −3.5 and a small ε₂.", "From 5.24 eV to 5.42 eV, ε₁ is negative for one polarisation and positive for another, and that is the widest of several such stretches. But to count as hyperbolic it has to be larger in size than ε₂ in both, and no such range is 0.05 eV wide. Within that stretch it comes nearest at 5.32 eV, where ε is −1.3 + 2.5i at 3° from a and 0.21 + 3.2i nearly perpendicular to the ab plane."]}, "run_times": {"this_property": ["r²SCAN single point with independent-particle optics (11 atoms, 240 k-points, 163 bands, k·p interpolation between the k-points): 57 s on 16 vCPUs (AMD EPYC)."]}}